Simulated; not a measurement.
{"formula": "VCrCo2", "space_group": "P4/mmm", "property": "magnetic ordering temperature, exchange couplings and magnons", "method": {"name": "r²SCAN linear response, with a classical Monte Carlo", "program": "The DFT code and UppASD 6.0.2"}, "notes": ["These values belong to the calculated collinear order, which may well not be the real one, and another order would have others.", "The spins are turned slightly, with all the electrons free to relax, and the energy is mapped on E = −Σ J e·e over pairs of unit vectors, so a positive J favours parallel spins.", "The Curie–Weiss temperature is much rougher than an ordering temperature, and can have the wrong sign where couplings compete.", "A coupling's neighbours are the number of such pairs that an atom of its first site has, on average.", "The remaining notes are on the crystal's structure and ground state.", "r²SCAN puts the magnetic metals Cr, Fe and Co too low in energy beside many of their compounds, so one that has been made can seem unstable, most of all where that element is among its competing phases.", "r²SCAN can give a metal moments that are too large, or that the real one lacks, and can choose the wrong order."], "caution": "Some of these results are doubtful; see the notes after them.", "structure": {"cell": {"a": 4.044, "c": 2.887}, "sites": [["V", "1a", 0, 0, 0], ["Cr", "1c", 0.5, 0.5, 0], ["Co", "2e", 0, 0.5, 0.5]], "relaxed_in": "r²SCAN", "starting_structure": "a calculated one from the Alexandria database"}, "values": {"curie_temperature_K": 856, "mean_field_temperature_K": 1110, "curie_weiss_temperature_K": 1100, "model_keeps_the_order": true, "magnon_bandwidth_meV": 495, "spin_wave_stiffness_meV_Å2": 533, "exchange_stiffness_pJ_per_m": 22, "mean_spins_with_what_they_induce_μB": {"Cr": 2.27, "Co": 1.31}, "chief_couplings": [{"pair": "Cr–Co", "distance_Å": 2.48, "neighbours": 8, "J_meV": 35.7}, {"pair": "Cr–Co", "distance_Å": 4.75, "neighbours": 16, "J_meV": -1.7}, {"pair": "Co–Co", "distance_Å": 2.86, "neighbours": 4, "J_meV": 3.7}, {"pair": "Co–Co", "distance_Å": 2.89, "neighbours": 2, "J_meV": 5.9}, {"pair": "Co–Co", "distance_Å": 4.04, "neighbours": 2, "J_meV": -0.41}, {"pair": "Co–Co", "distance_Å": 4.04, "neighbours": 2, "J_meV": -0.28}, {"pair": "Co–Co", "distance_Å": 4.97, "neighbours": 4, "J_meV": 4.3}, {"pair": "Co–Co", "distance_Å": 4.97, "neighbours": 4, "J_meV": 1.1}, {"pair": "Cr–Cr", "distance_Å": 2.89, "neighbours": 2, "J_meV": 5.9}, {"pair": "Cr–Cr", "distance_Å": 4.04, "neighbours": 4, "J_meV": 0.34}, {"pair": "Cr–Cr", "distance_Å": 4.97, "neighbours": 8, "J_meV": 16.9}, {"pair": "Cr–Cr", "distance_Å": 5.77, "neighbours": 2, "J_meV": -1.9}]}, "ground_state": {"method": "r²SCAN", "program": "dft", "energy_above_hull_meV_per_atom": 52, "magnetic_order": "ferromagnetic"}, "notes_on_the_results": {"notes": ["In this calculation it is a metal. The moment on V (0.15 μB) counts as induced, and not as a spin. Induced moments are by Hirshfeld's partitioning.", "All of one atom's couplings add up to: Cr +411, Co +166 meV. The model fades them out between 12 and 24 Å, and each sum is of the faded ones, though the chief couplings are given whole.", "In the model this order is stable against every small turn, so no spiral, canting or other order lies lower.", "The magnons are from linear spin-wave theory without anisotropy. The higher magnons would be broadened by the electrons' spin flips.", "The response is on a k-mesh of 1,728 points, with a smearing of 0.1 eV.", "A metal's distant couplings converge slowly. In our test on 142 metals of up to 16 atoms, by the force theorem, a k-mesh 1.5 times as fine, with the couplings faded out by 36 Å, changed the mean-field temperature by a median 1%. It changed those stiffnesses and magnon speeds that we would give as values by a median 3%, and one in ten by over 14%, and it reversed the order's stability against small turns in 9 of the metals.", "The remaining notes are on the crystal's structure and ground state.", "The crystal's relaxation moved far from the starting structure."]}, "run_times": {"this_property": ["r²SCAN single point (4 atoms, 300 k-points, spin-polarised, light settings): 7 s on 4 vCPUs (Intel Xeon).", "r²SCAN single point with exchange couplings (4 atoms, 1,728 k-points, spin-polarised): 8.0 min on 4 vCPUs (Intel Xeon).", "UppASD, classical Heisenberg Monte Carlo temperature scan with the model's ground state and spin waves (3 spins and 5,538 couplings per cell, supercells of some thousands of spins): 12 min on 4 vCPUs (Intel Xeon).", "Together these used 79 vCPU-minutes."]}}